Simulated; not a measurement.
{"formula": "C22H24CuN4O4", "space_group": "P-1", "property": "effective masses", "method": {"name": "r²SCAN+rVV10 without spin–orbit coupling or phonons, as the bare bands' conductivity masses, averaged over each edge's carriers at 300 K", "program": "The DFT code and BoltzTraP2 26.3.1", "known_error": "We have no test on magnets or on bands as narrow as its electrons' and holes', whose masses depend strongly on the functional, and whose real carriers often hop as small polarons."}, "notes": ["A carrier's mass is the harmonic mean over directions.", "The distance to the next band is the least at one k-point, among the states within 0.1 eV of the edge.", "A density-of-states mass is that of one band with both spins which would hold as many carriers.", "The moments are held in their order, which a real crystal may have lost at 300 K. Another order, even of nearly the same energy, can halve or double a heavy mass.", "Values are capped at 50 mₑ. A heavier mass is only rough, and the interpolation's noise can make it far too light.", "Coordinates of k are in the reciprocal axes of the conventional cell.", "The remaining notes are on the crystal's structure and ground state.", "r²SCAN binds monovalent Cu in oxides too weakly against divalent Cu and the metal, by about 0.1 eV for each Cu atom in our test against measurement. So it makes Cu₂O unstable against CuO and Cu, though the real one is stable.", "Without a U, the gap in r²SCAN+rVV10 of a compound with moments on an open d shell can be several times too narrow.", "r²SCAN+rVV10 can choose the wrong magnetic order, or give one to a crystal that really has none."], "caution": "Some of these results are doubtful; see the notes after them.", "values": {"electron_mass_mₑ": "over 50", "electron_masses_by_direction_mₑ": {"at 3° from a": 48, "at 19° from [01−1]": "over 50", "at 25° from [011]": "over 50"}, "electron_density_of_states_mass_mₑ": 12, "effective_density_of_conduction_states_at_300_K_per_cm3": 1e+21, "conduction_bottom_at": "Γ", "distance_to_the_next_conduction_band_of_its_spin_eV": 1.39, "distance_to_the_conduction_bottom_of_the_other_spin_eV": 1.41, "hole_mass_mₑ": 40, "hole_masses_by_direction_mₑ": {"at 2° from a": 17, "at 10° from [01−1]": "over 50", "at 13° from [011]": "over 50"}, "hole_density_of_states_mass_mₑ": 9.4, "effective_density_of_valence_states_at_300_K_per_cm3": 7.3e+20, "valence_top_at": "zone-boundary point k = (0.5, 0.5, 0)", "distance_to_the_next_valence_band_of_its_spin_eV": 0.54, "distance_to_the_valence_top_of_the_other_spin_eV": 0.48}, "structure": {"cell": {"a": 7.261, "b": 8.252, "c": 8.762, "alpha": 81.04, "beta": 84.85, "gamma": 73.98}, "sites": [["N", "2i", 0.2646, 0.86, 0.992], ["N", "2i", 0.4297, 0.2354, 0.9509], ["H", "2i", 0.0639, 0.7452, 0.4919], ["H", "2i", 0.1125, 0.3568, 0.539], ["H", "2i", 0.1367, 0.7337, 0.7468], ["H", "2i", 0.1794, -0.0145, 0.4884], ["H", "2i", 0.1672, 0.4782, 0.1281], ["H", "2i", 0.2346, 0.1491, 0.3541], ["H", "2i", 0.2917, 0.5791, 0.3385], ["H", "2i", 0.3052, 0.2514, 0.8947], ["H", "2i", 0.3674, 0.5196, 0.6021], ["H", "2i", 0.3681, 0.9359, 0.1814], ["H", "2i", 0.4153, 0.0069, 0.6653], ["H", "2i", 0.4661, 0.1803, 0.5397], ["Cu", "1a", 0, 0, 0], ["C", "2i", 0.0555, 0.1803, 0.7299], ["C", "2i", 0.0752, 0.2355, 0.5573], ["C", "2i", 0.2263, 0.102, 0.4778], ["C", "2i", 0.287, 0.6897, 0.7718], ["C", "2i", 0.3164, 0.4289, 0.1568], ["C", "2i", 0.3575, 0.7493, 0.8888], ["C", "2i", 0.388, 0.4851, 0.2741], ["C", "2i", 0.3964, 0.8631, 0.0857], ["C", "2i", 0.4173, 0.5721, 0.6916], ["C", "2i", 0.4235, 0.062, 0.5432], ["C", "2i", 0.4478, 0.3112, 0.0759], ["O", "2i", 0.0007, 0.045, 0.7712], ["O", "2i", 0.0938, 0.2643, 0.8243]], "relaxed_in": "r²SCAN+rVV10", "starting_structure": "a measured one from the Crystallography Open Database"}, "ground_state": {"method": "r²SCAN+rVV10", "program": "dft", "energy_above_hull_meV_per_atom": 148, "magnetic_order": "ferromagnetic", "kind_of_order_is_decided_in_this_method": false}, "notes_on_the_results": {"notes": ["Electrons, whose edge lies at Γ: 48.5 mₑ at 3° from a, 160 at 19° from [01−1] and 780 at 25° from [011], with a harmonic mean of 110. Their density-of-states mass, that of one band with both spins which would hold as many carriers as all their valleys do, is 11.6 mₑ. At the edge's own wavevector, the next band of its spin lies 1.44 eV higher. Among the states within 0.1 eV of the edge, that vertical distance falls to about 1.39 eV. The other spin's edge lies about 1.41 eV higher.", "Holes, whose edge lies at the zone-boundary point k = (0.5, 0.5, 0): 17.0 mₑ at 2° from a, 69 at 10° from [01−1] and 630 at 13° from [011], with a harmonic mean of 40.0. Their density-of-states mass, that of one band with both spins which would hold as many carriers as all their valleys do, is 9.42 mₑ. At the edge's own wavevector, the next band of its spin lies 0.78 eV lower. Among the states within 0.1 eV of the edge, that vertical distance falls to about 0.54 eV. The other spin's edge lies about 0.48 eV lower.", "HSE06 puts the valence top at zone-boundary point k = (0.5, 0, 0.5), so the holes' masses may differ from these.", "The gap of these bands, 1.86 eV, is well under HSE06's, 3.92, but HSE06 can overstate the gaps of such compounds, so either may be the nearer.", "The remaining notes are on the crystal's structure and ground state.", "Its volume ends 6% smaller than in the measured structure from which it began. The calculation leaves out thermal and zero-point expansion.", "The magnetic order is undecided, since the lowest states are too close to rank with confidence. The spins lie 7.3 Å or more apart and hardly couple, so they would be paramagnetic at all but the lowest temperatures."]}, "run_times": {"this_property": ["r²SCAN+rVV10 single point with band energies, 4 runs (55 atoms, 96 k-points, spin-polarised): from 55 s (bands at 61 k-points) to 2.0 min (bands at 320 k-points) on 16 vCPUs (AMD EPYC), summing to 5.9 min.", "BoltzTraP2, band interpolation and Boltzmann transport (55 atoms, 3 bands, 61 irreducible k-points): 2 s on 4 vCPUs (AMD EPYC).", "Together these used 95 vCPU-minutes."]}}